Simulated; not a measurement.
{"formula": "CsHSeO4", "space_group": "P2_1/c", "property": "lattice thermal conductivity", "of": {"temperature_K": 300}, "method": {"name": "the phonons' Boltzmann equation with three-phonon, four-phonon and isotope scattering, and wave-like tunnelling between branches, on forces from r²SCAN", "program": "The DFT code, phono3py 4.13 and FourPhonon 1.3, with our own scripts for the force constants", "known_error": "In our tests near 300 K, some in PBEsol, crystals that were too anharmonic for this method or had imaginary modes came out at 0.3 to 4 times the measured value."}, "notes": ["The crystal is taken as perfectly ordered, and any mixing of its elements on one kind of site, as in a solid solution, would usually lower the conductivity, and greatly if their masses differ widely.", "Wavevectors q are in the reciprocal axes of the conventional cell.", "The remaining notes are on the crystal's structure and ground state.", "The gap in r²SCAN is typically 20 to 30% too narrow, by our tests."], "caution": "Some of these results are doubtful; see the notes after them.", "values": {"conductivity_W_per_m_K": null}, "structure": {"cell": {"a": 8.008, "b": 8.534, "c": 7.765, "beta": 111.24}, "sites": [["Cs", "4e", 0.2082, 0.1285, 0.2075], ["H", "4e", 0.3915, 0.7065, 0.9656], ["Se", "4e", 0.2548, 0.627, 0.2237], ["O", "4e", 0.1097, 0.734, 0.6396], ["O", "4e", 0.1779, 0.0177, 0.8078], ["O", "4e", 0.3516, 0.5671, 0.0817], ["O", "4e", 0.4358, 0.7097, 0.4003]], "relaxed_in": "r²SCAN", "starting_structure": "a calculated one from the Materials Project"}, "ground_state": {"method": "r²SCAN", "program": "dft", "energy_above_hull_meV_per_atom": 0, "magnetic_order": "none"}, "notes_on_the_results": {"notes": ["The conductivity isn't settled, since the calculation gives its phonons a mean width of 44.4% of their frequencies, counting none as over 100%, which is too wide for the method, whose limit is 8%. That width may be the method's error, since the crystal has stiff bonds, with phonons up to 2923 cm⁻¹, and where such bonds swing, as in a molecular ion, this method can overstate four-phonon scattering. Without four-phonon scattering, whose calculated rates are unsure once they are so high, the mean width would be 4.8%. The fitted force constants give no imaginary phonon.", "The solution itself came to 1.04 W/(m K), as a mean over directions. That and the figures below may be far off, and count as no values. In our tests, crystals that were too anharmonic mostly came out at 0.4 to 0.9 times their measured conductivities, but CuI at 4 times. The force constants were fitted to the forces in 70 randomly displaced supercells, with Born charges found by perturbation theory with r²SCAN.", "By direction, the solution came to 0.98 W/(m K) along a, 1.24 along b and 1.22 along c, and its principal values are 0.50, 1.24 and 1.39. The lowest lies 26° from the normal to b and c.", "The heat capacity is 1.60 MJ/(m³ K). In displacements as large as classical thermal motion's, the cubic forces are 18% of the harmonic ones. The strongest bonds set that figure, which says little of a loosely held atom. Over all the modes, most of which carry little heat, the phonons' widths are on average 44.4% of their frequencies, and would be 4.8% without four-phonon scattering. Four-phonon collisions make 59% of the scattering of those that carry the heat.", "Half of the heat is carried by phonons below 31 cm⁻¹, and nine tenths below 365, in a spectrum that reaches 2923 and whose widest gap runs from 1288 to 2809. Half is carried by free paths of over 0.96 nm, in modes that hold 1.2% of the heat capacity. Half is carried by phonons that are faster than 1.4 km/s, and half by those that live longer than 0.79 ps. These medians follow whichever modes still carry the heat, so more scattering can raise them. Those figures are of the mean over directions. In the worst one, half of the heat is carried by modes that hold 0.41% of the heat capacity, and the carriers' velocities have a median component that way of 0.97 km/s, and their lifetimes a median of 1.1 ps. In the best, those are 1.8%, 1.1 km/s and 0.59 ps.", "By frequency, in steps of 50 cm⁻¹ from zero, the shares of the heat are 61, 5, 0, 1, 0, 1, 19 and 8%, with 4% above 400. By branch, counted from the lowest at each wavevector, the first 6 carry 16, 26, 14, 1, 1 and 0%, and the other 78 together 41%.", "These are the 8 modes with the largest shares of the heat on this mesh of 175 wavevectors, each with its number of equivalent wavevectors, its frequency, speed and lifetime, and their joint share: branch 1 at q = (1/5, 0, 0), ×2, 10 cm⁻¹, 1.1 km/s, 16 ps, 4.4%; branch 3 at q = (0, 1/5, 0), ×2, 23 cm⁻¹, 2.7 km/s, 2.6 ps, 4.2%; branch 2 at q = (0, 1/5, 0), ×2, 12 cm⁻¹, 1.6 km/s, 6.5 ps, 3.5%; branch 2 at q = (0, 0, 1/7), ×2, 11 cm⁻¹, 1.7 km/s, 7.0 ps, 3.4%; branch 3 at q = (1/5, 0, 0), ×2, 26 cm⁻¹, 2.9 km/s, 1.6 ps, 3.1%; branch 2 at q = (1/5, 0, −1/7), ×2, 13 cm⁻¹, 1.6 km/s, 4.4 ps, 2.5%; branch 2 at q = (1/5, 1/5, 0), ×4, 20 cm⁻¹, 1.7 km/s, 2.3 ps, 2.5%; branch 2 at q = (1/5, 1/5, −1/7), ×4, 21 cm⁻¹, 1.7 km/s, 2.2 ps, 2.5%. The modes nearest Γ also stand for the longer waves that the mesh misses, so their shares, and those of the lowest frequencies, depend on the mesh. The four-phonon rates are sampled at random, so the lifetime and share of a mode that is scattered mostly that way can be far off.", "It would be 24% higher without four-phonon scattering, the same with one isotope of each element, and the same by relaxation times, which treat every collision as resisting the flow. Tunnelling between modes gives 92% of it, or 0.96 W/(m K), which is left out of the shares of the heat above. In grains of 100 nm, whose walls scatter every phonon, it is 1.04 W/(m K), or 100% as much. That includes 0.96 W/(m K) of tunnelling, which was calculated again with the walls' scattering added to the modes' widths. Of the heat in those grains, tunnelling aside, half is carried below 32 cm⁻¹ and nine tenths below 366, and the lowest three branches carry 55%. With tunnelling, the conductivity within such a grain is 0.98 W/(m K) along a, 1.23 along b and 1.22 along c. Tunnelling isn't calculated again for the mean values without four-phonon scattering and with one isotope of each element, but is held at 0.96 W/(m K).", "By the fitted force constants, the lowest optical mode at Γ is 36 cm⁻¹, with 64% of its kinetic energy on Cs, 19% on Se and 17% on O; and the lowest mode of the waves that double the cell, at q = (1/2, 0, 0), is 20 cm⁻¹, moving the atoms mostly along b, with 56% of its kinetic energy on Cs, 25% on Se and 19% on O. Under 40 cm⁻¹ the fit can be off by tens of cm⁻¹, and can hide a weak instability. A mode can be low because its atoms are heavy, so these shares needn't show which atom is held most loosely.", "At 300 K its phonons are strongly damped. Heat then also shifts their frequencies, which is left out, and can change the value by a third or more. The widths and the four-phonon share may be too high, and the conductivity too low, since the crystal has stiff bonds, with phonons up to 2923 cm⁻¹, and where such bonds swing, as in a molecular ion, this method can overstate four-phonon scattering. Hydrogen's zero-point motion is large, and its effect on the force constants is left out. In our test, r²SCAN gave LiH 1.5 times its measured conductivity, and NaH 3 times a pressed pellet's.", "A separate calculation of its harmonic spectrum, by frozen waves, found no imaginary mode at its own wavevectors."]}, "run_times": {"this_property": ["Drawing of randomly displaced supercells: 3 s on 4 vCPUs (AMD EPYC).", "r²SCAN single point, 74 runs: from 5 s (84 atoms, 2 k-points) to 28 s (140 atoms, 4 k-points) on 16 vCPUs, summing to 17 min.", "r²SCAN DFPT permittivity and Born charges with their ground state (28 atoms, 3×3×3 k-mesh, further k-points of its own for the field's response): 22 s on 16 vCPUs (AMD EPYC).", "phono3py and FourPhonon, phonon Boltzmann transport with three-phonon scattering and randomly sampled four-phonon processes, after a fit of force constants to given forces (28 atoms, 175 three-phonon q-points): 10 min on 16 vCPUs (AMD EPYC).", "Together these used 7.4 vCPU-hours."]}}